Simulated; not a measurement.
{"formula": "CsGdMgSe3", "space_group": "Cmcm", "property": "effective masses", "method": {"name": "r²SCAN+rVV10 without spin–orbit coupling or phonons, as the bare bands' conductivity masses, averaged over each edge's carriers at 300 K", "program": "The DFT code and BoltzTraP2 26.3.1"}, "notes": ["A carrier's mass is the harmonic mean over directions.", "The distance to the next band is the least at one k-point, among the states within 0.1 eV of the edge.", "Spin–orbit coupling on its heavy atoms can change the masses markedly.", "The moments are held in their order, which a real crystal may have lost at 300 K. Another order, even of nearly the same energy, can halve or double a heavy mass.", "Values are capped at 50 mₑ. A heavier mass is only rough, and the interpolation's noise can make it far too light.", "The remaining notes are on the crystal's structure and ground state.", "The gap in r²SCAN+rVV10 is typically 20 to 30% too narrow, by our tests.", "r²SCAN+rVV10 can choose the wrong magnetic order, or give one to a crystal that really has none."], "caution": "Some of these results are doubtful; see the notes after them.", "values": {"electron_mass_mₑ": 18, "electron_masses_by_direction_mₑ": {"along c": 9.6, "along a": 17, "along b": "over 50"}, "electron_density_of_states_mass_mₑ": 15, "effective_density_of_conduction_states_at_300_K_per_cm3": 1.5e+21, "distance_to_the_next_conduction_band_of_its_spin_eV": 0.0, "hole_mass_mₑ": 1.5, "hole_masses_by_direction_mₑ": {"along a": 0.63, "along b": 3.5, "along c": 6.7}, "hole_density_of_states_mass_mₑ": 2.5, "effective_density_of_valence_states_at_300_K_per_cm3": 9.7e+19, "distance_to_the_next_valence_band_of_its_spin_eV": 0.0}, "structure": {"cell": {"a": 4.265, "b": 15.756, "c": 11.214}, "sites": [["Cs", "4c", 0, 0.2608, 0.25], ["Gd", "4a", 0, 0, 0], ["Mg", "4c", 0, 0.5408, 0.25], ["Se", "4c", 0, 0.9468, 0.25], ["Se", "8f", 0, 0.3804, 0.5539]], "relaxed_in": "r²SCAN+rVV10", "starting_structure": "a calculated one from the Alexandria database"}, "ground_state": {"method": "r²SCAN+rVV10", "program": "dft", "energy_above_hull_meV_per_atom": 14, "magnetic_order": "antiferromagnetic"}, "notes_on_the_results": {"notes": ["Electrons: 9.55 mₑ along c, 17.0 along a and 180 along b, with a harmonic mean of 17.8. Their density-of-states mass, with all bands and valleys, is 15.5 mₑ. Two bands of one spin meet at the edge, to within 5 meV.", "The magnetic cell is twice as large as the crystal's primitive cell. That folds the bands, so the next band can be the same one, brought from another wavevector."], "on_the_method": {"known_error": "We have no test on magnets or on bands as narrow as its electrons', whose masses depend strongly on the functional, and whose real carriers often hop as small polarons."}}, "run_times": {"this_property": ["r²SCAN+rVV10 single point with band energies, 8 runs (24 atoms, 72 k-points, spin-polarised): from 78 s (bands at 160 k-points) to 4.0 min (bands at 188 k-points) on 16 vCPUs, summing to 18 min.", "BoltzTraP2, band interpolation and Boltzmann transport (24 atoms, 46 bands, 700 irreducible k-points): 23 s on 4 vCPUs (Intel Xeon).", "Together these used 4.7 vCPU-hours."]}}